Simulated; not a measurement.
{"formula": "Ca4PdGe", "space_group": "C2/c", "property": "optical response and colour of a metal", "method": {"name": "r²SCAN", "program": "dft", "known_error": "In our tests on 21 metals, its reflectance near 633 nm missed the measured one by 4 percentage points in the median, but by 19 to 28 in copper, TiN and AuAl₂, and in an earlier test by 38 in VN."}, "notes": ["The spectrum is that of independent particles, without local fields or spin–orbit coupling. The free electrons' damping isn't calculated, but taken as 0.1 eV. The transitions between bands are smeared by 0.1 eV, and their lifetimes, which would smooth peaks and dips, are left out.", "A reflectance is a flat surface's at normal incidence, and the colour is that of its mirror reflection in daylight. They and ε are means over polarisations. The film is free-standing and has that mean ε, and the sunlight is AM1.5G. The sphere is far smaller than the wavelength, and a value for a range is a mean over photon energy.", "The lowest plasmon is taken as the first energy at which ε₁ rises through zero with an ε₂ under 2, or under 5 if that zero is sharp. The strongest peak of energy loss can lie far higher. Over 8 eV ε₁ often grazes zero, so the plasmon can be many eV wide, and another zero could have counted. Its energy hasn't been tested against measurement."], "values": {"unscreened_plasma_energy_of_free_electrons_eV": 2.28, "least_unscreened_plasma_energy_over_polarisations_eV": 1.83, "polarisation_of_plasmon_and_onset": "in the direction in which the crystal conducts best", "lowest_plasmon_eV": 10.53, "interband_onset_eV": null, "reflectance_percent": {"450 nm": 46, "550 nm": 51, "633 nm": 54, "650 nm": 54}, "permittivity_at_633_nm": {"ε1": -3.2, "ε2": 14}, "interband_ε2": {"0.5 eV": 42, "0.75 eV": 29, "1 eV": 21, "1.25 eV": 15, "1.5 eV": 15, "2 eV": 13, "3 eV": 5.7, "5 eV": 4.2}, "plasmonic_quality_−ε1/ε2_at_633_nm": 0.23, "colour_CIELAB": {"L*": 77, "a*": 0, "b*": 5, "C*": 5}, "sunlight_absorbed_by_an_opaque_piece_percent": 48, "daylight_through_a_10_nm_film_percent": 38, "width_of_hyperbolic_range_eV": 0.0, "absorption_of_a_small_sphere_in_water_um2_per_um3": {"400 to 700 nm": 32, "700 to 1350 nm": 7.7}, "mean_interband_ε2_from_800_to_2500_nm": 23}, "structure": {"cell": {"a": 9.368, "b": 13.664, "c": 6.67, "beta": 124.4}, "sites": [["Ca", "8f", 0.1257, 0.1822, 0.0941], ["Ca", "8f", 0.2013, 0.4448, 0.2653], ["Pd", "4e", 0, 0.0055, 0.25], ["Ge", "4e", 0, 0.6347, 0.25]], "relaxed_in": "r²SCAN", "starting_structure": "a calculated one from the Alexandria database"}, "ground_state": {"method": "r²SCAN", "program": "dft", "energy_above_hull_meV_per_atom": 77, "magnetic_order": "none"}, "notes_on_the_results": {"notes": ["The free electrons' plasma energy is 2.28 eV (2.8 at 20° from c, 2.1 at 54° from a and 1.8 along b). The plasmon is given for light polarised in the direction in which the crystal conducts best. That polarisation's ε₁ first rises through zero at 4.23 eV, but with an ε₂ of 3.5 that is too damped to count as a plasmon. With such a loss a zero counts only if its width is under a fifth of its energy, and this one's width is 3.96 eV. The lowest zero that is sharp, or has little loss, is the plasmon at 10.53 eV.", "For light polarised in the direction in which the crystal conducts best, the ε₂ of the transitions between bands is already over 1 at 0.3 eV, the lowest energy that is looked at, so no onset is given. A clear window, in which it stays under 1 just above the plasmon, is looked for only where the plasmon lies under 5 eV.", "At 633 nm, by axis, ε is −6.5 + 9.7i at 10° from c, −4.0 + 16i at 45° from a and 1.0 + 16i along b. Depending on the polarisation, the reflectance runs from 48 to 60%, a contrast of 11 points by the unrounded values.", "The absorption of a small sphere of it in water has no strong, clear peak between 0.5 and 5 eV, but rises to 76 μm² per μm³ by 5 eV. The sphere's plasmon needs ε₁ near −3.5 and a small ε₂.", "From 3.26 eV to 5.01 eV, ε₁ is negative for one polarisation and positive for another, and that is the widest of several such stretches. But to count as hyperbolic it has to be larger in size than ε₂ in both, and no such range is 0.05 eV wide. Within that stretch it comes nearest at 4.16 eV, where ε is −1.1 + 3.9i along b and 1.3 + 5.2i nearly perpendicular to the bc plane."]}, "run_times": {"this_property": ["r²SCAN single point with independent-particle optics (12 atoms, 168 k-points, 84-point k-mesh for the optics, 219 bands, k·p interpolation between the k-points): 65 s on 16 vCPUs (AMD EPYC)."]}}